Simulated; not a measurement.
{"series": "Gases through graphene with a 21.8° tilt boundary of pentagons and heptagons", "what_changes": "the gas", "about": "These values are gathered from the members' own records, and the series may have further members that aren't given here. A pair of members is compared in the methods that have both. The methods disagree on it if two put it in opposite orders, each by more than any stated margin, and it's otherwise too close to tell if one is within that margin. Signs are counted likewise. A percentage is null where the mean size is within the margin. Agreement between methods doesn't show that they're right.", "quantities": [{"quantity": "the highest saddle on the lowest way through that was found, over the free gas and the empty sheet (negative where it's no barrier to a molecule that comes from the gas), in eV", "methods_and_checks": ["Plane-wave PAW DFT in VASP 6.6.1, on a neutral, free-standing sheet. r²SCAN+rVV10 (in TaS₂ and NbS₂, rev-vdW-DF2) relaxed the minima and paths, which the learned potential PET-MAD-S 1.6 proposed, and the other functionals are single points at its structures. Energies are static, with no zero-point terms. This kind missed four of its five marks against measurements, in r²SCAN+rVV10, one of them only for want of two rates. The barriers out of bilayer silica's cage for Ar, Kr and Xe are 1% under, 11% over and 22% over those that we infer from release temperatures on Ru (Zhong et al., Adv. Funct. Mater. 29, 1806583), so their rise from Ar to Xe is 57% too steep. Ten wells on graphene are 19% deeper in all than values scaled from graphite's, and neon's twice as deep. Three wells' heights are within 4%. Of twelve measured limits on rates through perfect sheets, ten are met, and for two we have no rate. We found no measured barrier for a known vacancy, boundary or hole, so those are unchecked. The search can miss a lower path or minimum. Eight random cases were searched again, harder and from another seed: seven gave the same within 2 meV, and one a top 16% higher. In cells 1.8 times as large, three cases on graphene and h-BN had tops and wells within 7%. The other functionals are at the main one's lattice constant, so part of their spread is strain. In graphene and h-BN, RPBE gains about 0.8 eV for each Å by which the sheet's bonds lengthen in all, which can be most of a low barrier, and rev-vdW-DF2 a third of that. On the chalcogenides that turns the relaxations' noise into up to 0.01 eV, or all of helium's well. "], "members": [{"member": "H₂", "r²SCAN+rVV10": 7.49, "HSE06+D3(BJ)": 7.33, "rev-vdW-DF2": 7.29, "RPBE+D3(0)": 7.32}, {"member": "He", "r²SCAN+rVV10": 5.49, "HSE06+D3(BJ)": 5.48, "rev-vdW-DF2": 5.45, "RPBE+D3(0)": 5.73}, {"member": "Ne", "r²SCAN+rVV10": 12.87, "HSE06+D3(BJ)": 13.2, "rev-vdW-DF2": 12.53, "RPBE+D3(0)": 13.03}, {"member": "Ar", "r²SCAN+rVV10": 15.27, "HSE06+D3(BJ)": 15.73, "rev-vdW-DF2": 14.55, "RPBE+D3(0)": 14.63}], "agreement": {"margin": 0.05, "all methods": {"on_each_member's_sign": {"agree": 4, "disagree": 0}, "on_each_pair's_order": {"agree": 6, "disagree": 0}}, "HSE06+D3(BJ) against r²SCAN+rVV10": {"on_each_member's_sign": {"agree": 4, "disagree": 0}, "on_each_pair's_order": {"agree": 6, "disagree": 0}, "mean_difference": 0.155, "mean_absolute_difference_as_percent_of_the_mean_size": 2.3, "mean_absolute_difference_in_changes_between_members_as_percent_of_their_mean_size": 6.3}, "rev-vdW-DF2 against r²SCAN+rVV10": {"on_each_member's_sign": {"agree": 4, "disagree": 0}, "on_each_pair's_order": {"agree": 6, "disagree": 0}, "mean_difference": -0.325, "mean_absolute_difference_as_percent_of_the_mean_size": 3.2, "mean_absolute_difference_in_changes_between_members_as_percent_of_their_mean_size": 6.3}, "RPBE+D3(0) against r²SCAN+rVV10": {"on_each_member's_sign": {"agree": 4, "disagree": 0}, "on_each_pair's_order": {"agree": 6, "disagree": 0}, "mean_difference": -0.102, "mean_absolute_difference_as_percent_of_the_mean_size": 2.9, "mean_absolute_difference_in_changes_between_members_as_percent_of_their_mean_size": 8.6}}}, {"quantity": "the lowest unbonded minimum that was found at the opening before any hump of the way through, from above, over the free gas and the empty sheet (negative where it binds), in eV", "methods_and_checks": ["Plane-wave PAW DFT in VASP 6.6.1, on a neutral, free-standing sheet. r²SCAN+rVV10 (in TaS₂ and NbS₂, rev-vdW-DF2) relaxed the minima and paths, which the learned potential PET-MAD-S 1.6 proposed, and the other functionals are single points at its structures. Energies are static, with no zero-point terms. This kind missed four of its five marks against measurements, in r²SCAN+rVV10, one of them only for want of two rates. The barriers out of bilayer silica's cage for Ar, Kr and Xe are 1% under, 11% over and 22% over those that we infer from release temperatures on Ru (Zhong et al., Adv. Funct. Mater. 29, 1806583), so their rise from Ar to Xe is 57% too steep. Ten wells on graphene are 19% deeper in all than values scaled from graphite's, and neon's twice as deep. Three wells' heights are within 4%. Of twelve measured limits on rates through perfect sheets, ten are met, and for two we have no rate. We found no measured barrier for a known vacancy, boundary or hole, so those are unchecked. The search can miss a lower path or minimum. Eight random cases were searched again, harder and from another seed: seven gave the same within 2 meV, and one a top 16% higher. In cells 1.8 times as large, three cases on graphene and h-BN had tops and wells within 7%. The other functionals are at the main one's lattice constant, so part of their spread is strain. In graphene and h-BN, RPBE gains about 0.8 eV for each Å by which the sheet's bonds lengthen in all, which can be most of a low barrier, and rev-vdW-DF2 a third of that. On the chalcogenides that turns the relaxations' noise into up to 0.01 eV, or all of helium's well. "], "members": [{"member": "H₂", "r²SCAN+rVV10": -0.048, "HSE06+D3(BJ)": -0.065, "rev-vdW-DF2": -0.057, "RPBE+D3(0)": -0.061}, {"member": "He", "r²SCAN+rVV10": -0.016, "HSE06+D3(BJ)": -0.018, "rev-vdW-DF2": -0.023, "RPBE+D3(0)": -0.026}, {"member": "Ne", "r²SCAN+rVV10": -0.062, "HSE06+D3(BJ)": -0.032, "rev-vdW-DF2": -0.038, "RPBE+D3(0)": -0.031}, {"member": "Ar", "r²SCAN+rVV10": -0.105, "HSE06+D3(BJ)": -0.103, "rev-vdW-DF2": -0.097, "RPBE+D3(0)": -0.082}], "agreement": {"margin": 0.02, "all methods": {"on_each_member's_sign": {"agree": 3, "disagree": 0, "too_close_to_tell": 1}, "on_each_pair's_order": {"agree": 4, "disagree": 0, "too_close_to_tell": 2}}, "HSE06+D3(BJ) against r²SCAN+rVV10": {"on_each_member's_sign": {"agree": 3, "disagree": 0, "too_close_to_tell": 1}, "on_each_pair's_order": {"agree": 4, "disagree": 0, "too_close_to_tell": 2}, "mean_difference": 0.00325, "mean_absolute_difference_as_percent_of_the_mean_size": 22.1, "mean_absolute_difference_in_changes_between_members_as_percent_of_their_mean_size": 51.6}, "rev-vdW-DF2 against r²SCAN+rVV10": {"on_each_member's_sign": {"agree": 3, "disagree": 0, "too_close_to_tell": 1}, "on_each_pair's_order": {"agree": 4, "disagree": 0, "too_close_to_tell": 2}, "mean_difference": 0.004, "mean_absolute_difference_as_percent_of_the_mean_size": 20.8, "mean_absolute_difference_in_changes_between_members_as_percent_of_their_mean_size": 40.6}, "RPBE+D3(0) against r²SCAN+rVV10": {"on_each_member's_sign": {"agree": 3, "disagree": 0, "too_close_to_tell": 1}, "on_each_pair's_order": {"agree": 4, "disagree": 0, "too_close_to_tell": 2}, "mean_difference": 0.00775, "mean_absolute_difference_as_percent_of_the_mean_size": 33.3, "mean_absolute_difference_in_changes_between_members_as_percent_of_their_mean_size": 58.7}}}]}